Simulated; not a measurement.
{"formula": "Sr2Cu3InGa4", "space_group": "P-4m2", "property": "plasma frequency and Fermi velocity", "method": {"name": "r²SCAN", "program": "The DFT code and BoltzTraP2 26.3.1", "known_error": "In our tests on 28 metals, its plasma frequencies missed the measured ones by 13% in the median and were mostly too high, most of all in the magnets Fe and FeSn, at 1.7 and 2.6 times the measured."}, "notes": ["BoltzTraP2 interpolated the bands from 252 irreducible k-points. The sums over the Fermi surface are at 300 K, without spin–orbit coupling. The plasma frequency is Drude's, unscreened. All electrons are taken to have one mean free path λ, which isn't calculated. Correlations that make electrons heavier are left out."], "structure": {"cell": {"a": 4.305, "c": 10.743}, "sites": [["Sr", "2g", 0, 0.5, 0.2598], ["Cu", "1a", 0, 0, 0], ["Cu", "2g", 0, 0.5, 0.6201], ["In", "1b", 0.5, 0.5, 0], ["Ga", "1c", 0.5, 0.5, 0.5], ["Ga", "1d", 0, 0, 0.5], ["Ga", "2g", 0, 0.5, 0.8508]], "relaxed_in": "r²SCAN", "starting_structure": "a calculated one from the Alexandria database"}, "values": {"plasma_frequency_eV": 5.21, "rms_fermi_velocity_1e5_m_per_s": 7.04, "resistivity_times_mean_free_path_1e-16_ohm_m2": 13.2, "lowest_plasma_frequency_eV": 4.13, "highest_plasma_frequency_eV": 5.68, "resistivity_times_mean_free_path_along_best_axis_1e-16_ohm_m2": 10.8, "resistivity_times_mean_free_path_along_worst_axis_1e-16_ohm_m2": 23.4}, "ground_state": {"method": "r²SCAN", "program": "dft", "energy_above_hull_meV_per_atom": 65, "magnetic_order": "none"}, "notes_on_the_results": {"notes": ["The plasma frequency is 5.68 eV in the ab plane and 4.13 along c, with a root mean square of 5.21. On their own k-mesh, these sums have 0.42 states per eV and atom at the Fermi level.", "The resistivity times λ is 10.8 × 10⁻¹⁶ Ω m² in the ab plane and 23.4 along c, with a harmonic mean of 13.2."]}, "run_times": {"this_property": ["r²SCAN single point with band energies (10 atoms, 256 k-points, bands at 50 k-points): 29 s on 4 vCPUs (AMD EPYC).", "r²SCAN single point with band energies, 4 runs (10 atoms, 256 k-points): from 16 s (bands at 112 k-points) to 28 s (bands at 320 k-points) on 16 vCPUs (AMD EPYC), summing to 90 s.", "BoltzTraP2, band interpolation and Boltzmann transport, 3 runs (10 atoms, 6 bands): from 7 s (50 irreducible k-points) to 9 s (112 irreducible k-points) on 4 vCPUs (Intel Xeon), summing to 24 s.", "Together these used 28 vCPU-minutes."]}}